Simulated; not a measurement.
{"formula": "K2Ni(NO3)4", "space_group": "Cc", "property": "Bader charges", "method": {"name": "r²SCAN+U (U = 2.4 eV on Ni), with Bader's analysis of the density", "program": "our DFT code", "known_error": "In our tests on over 100 crystals, our DFT code's and VASP's mean charges of an element differed by 0.01 e in the median, and by about 0.3 e at most, in perchlorates, where our DFT code's match a calculation with all the electrons."}, "notes": ["Sites are numbered by element in the order of the structure's list, and are given only where an element's atoms differ by 0.05 e or more.", "A Bader charge is not an oxidation state: in a salt it's usually smaller, and in an alloy it also counts how the atoms share the space.", "Our own script averages the atoms' charges, and gives any maximum of the density on a bond between two like atoms of a non-metal or metalloid to those atoms.", "The remaining notes are on the crystal's structure and ground state.", "In our tests on oxides of divalent Mn or Ni, the gap in r²SCAN with a U was mostly too narrow, by up to 1.8 eV.", "r²SCAN+U can choose the wrong magnetic order, or give one to a crystal that really has none."], "caution": "The crystal's structure or ground state is in some doubt; see the notes after the results.", "structure": {"cell": {"a": 16.843, "b": 7.002, "c": 9.069, "beta": 98.23}, "sites": [["K", "4a", 0, 0.1256, 0], ["K", "4a", 0.1999, 0.3406, 0.4375], ["Ni", "4a", 0.3219, 0.1528, 0.8272], ["N", "4a", 0.0017, 0.4264, 0.3635], ["N", "4a", 0.1469, 0.1637, 0.7524], ["N", "4a", 0.2766, 0.1703, 0.1261], ["N", "4a", 0.3793, 0.4476, 0.7341], ["O", "4a", 0.0136, 0.2681, 0.3094], ["O", "4a", 0.058, 0.4609, 0.902], ["O", "4a", 0.0952, 0.1681, 0.6408], ["O", "4a", 0.1391, 0.0705, 0.8649], ["O", "4a", 0.2113, 0.2623, 0.748], ["O", "4a", 0.2474, 0.3268, 0.0925], ["O", "4a", 0.2782, 0.1095, 0.2586], ["O", "4a", 0.3056, 0.0639, 0.0354], ["O", "4a", 0.3583, 0.3097, 0.6466], ["O", "4a", 0.3616, 0.4303, 0.8656], ["O", "4a", 0.4161, 0.4143, 0.198], ["O", "4a", 0.4315, 0.0204, 0.8826]], "relaxed_in": "r²SCAN+U (U = 2.4 eV on Ni)", "starting_structure": "a calculated one from the Materials Project"}, "values": {"mean_charges_e": {"K": 0.91, "Ni": 1.4, "N": 0.9, "O": -0.57}, "charges_of_unlike_sites_e": {"O1": -0.56, "O2": -0.57, "O3": -0.54, "O4": -0.54, "O5": -0.65, "O6": -0.51, "O7": -0.61, "O8": -0.57, "O9": -0.57, "O10": -0.59, "O11": -0.49, "O12": -0.61}, "mean_basin_volumes_Å3": {"K": 20.2, "Ni": 9.2, "N": 5.6, "O": 15.1}}, "ground_state": {"method": "r²SCAN+U", "program": "our DFT code", "energy_above_hull_meV_per_atom": 0, "magnetic_order": "ferromagnetic", "kind_of_order_is_decided_in_this_method": false}, "notes_on_the_results": {"notes": ["The basins leave out 4% of the cell, where the density is under 0.001 electrons per bohr³.", "The remaining notes are on the crystal's structure and ground state.", "The magnetic order is undecided, since the lowest states are too close to rank with confidence."]}, "run_times": {"this_property": ["Our DFT code, r²SCAN+U single point with Bader charges (38 atoms, 100 k-points, spin-polarised): 2.5 min on 16 vCPUs (AMD EPYC)."]}}